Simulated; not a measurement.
{"formula": "Nb14PtSn", "space_group": "Cmmm", "property": "Bader charges", "method": {"name": "r²SCAN, with Bader's analysis of the density", "program": "our DFT code", "known_error": "In our tests on over 100 crystals, our DFT code's and VASP's mean charges of an element differed by 0.01 e in the median, and by about 0.3 e at most, in perchlorates, where our DFT code's match a calculation with all the electrons."}, "notes": ["Sites are numbered by element in the order of the structure's list, and are given only where an element's atoms differ by 0.05 e or more.", "A Bader charge is not an oxidation state: in a salt it's usually smaller, and in an alloy it also counts how the atoms share the space.", "Our own script averages the atoms' charges, and gives any maximum of the density on a bond between two like atoms of a non-metal or metalloid to those atoms.", "Electrons between the atoms, as in an electride, count as an atom's unless the density has a maximum there.", "The values leave out spin–orbit coupling."], "values": {"mean_charges_e": {"Nb": 0.19, "Pt": -1.75, "Sn": -0.85}, "charges_of_unlike_sites_e": {"Nb1": 0.01, "Nb2": -0.04, "Nb3": 0.1, "Nb4": 0.48, "Nb5": 0.12, "Nb6": 0.25}, "mean_basin_volumes_Å3": {"Nb": 17.4, "Pt": 22.8, "Sn": 21.5}}, "structure": {"cell": {"a": 6.843, "b": 9.207, "c": 9.137}, "sites": [["Nb", "2a", 0, 0, 0], ["Nb", "2b", 0.5, 0, 0], ["Nb", "4e", 0.25, 0.25, 0], ["Nb", "4f", 0.25, 0.25, 0.5], ["Nb", "8n", 0, 0.2458, 0.2564], ["Nb", "8o", 0.2598, 0, 0.2479], ["Pt", "2c", 0.5, 0, 0.5], ["Sn", "2d", 0, 0, 0.5]], "relaxed_in": "r²SCAN", "starting_structure": "a calculated one from the Alexandria database"}, "ground_state": {"method": "r²SCAN", "program": "our DFT code", "energy_above_hull_meV_per_atom": 50, "magnetic_order": "none"}, "run_times": {"this_property": ["Our DFT code, r²SCAN single point with Bader charges (16 atoms, 768 k-points): 37 s on 16 vCPUs (AMD EPYC)."]}}